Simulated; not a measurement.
{"formula": "AcCrO4Br", "space_group": "C2/m", "property": "effective masses", "method": {"name": "r²SCAN without spin–orbit coupling or phonons, as the bare bands' conductivity masses, averaged over each edge's carriers at 300 K", "program": "The DFT code and BoltzTraP2 26.3.1", "known_error": "We have no test on bands as narrow as its electrons', whose masses depend strongly on the functional, and whose real carriers often hop as small polarons, while in our tests the holes' masses of nine semiconductors were 13% off HSE06's."}, "notes": ["A carrier's mass is the harmonic mean over directions.", "The distance to the next band is the least at one k-point, among the states within 0.1 eV of the edge.", "Spin–orbit coupling on its heavy atoms can change the masses markedly.", "Values are capped at 50 mₑ. A heavier mass is only rough, and the interpolation's noise can make it far too light.", "Coordinates of k are in the reciprocal axes of the conventional cell.", "The remaining notes are on the crystal's structure and ground state.", "The gap in r²SCAN is typically 20 to 30% too narrow, by our tests."], "caution": "Some of these results are doubtful; see the notes after them.", "structure": {"cell": {"a": 10.743, "b": 7.556, "c": 7.072, "beta": 103.22}, "sites": [["Cr", "4i", 0.135, 0, 0.256], ["Ac", "4i", 0.2637, 0, 0.8557], ["Br", "4i", 0.471, 0, 0.2458], ["O", "4i", 0.0178, 0, 0.7632], ["O", "4i", 0.2076, 0, 0.4838], ["O", "8j", 0.1776, 0.1724, 0.1383]], "relaxed_in": "r²SCAN", "starting_structure": "a calculated one from the Alexandria database"}, "values": {"electron_mass_mₑ": 12, "electron_masses_by_direction_mₑ": {"along c": 6.9, "normal to the bc plane": 16, "along b": 28}, "electron_density_of_states_mass_mₑ": 17, "effective_density_of_conduction_states_at_300_K_per_cm3": 1.7e+21, "conduction_bottom_at": "near k = (0.35, 0.38, −0.54)", "distance_to_the_next_conduction_band_eV": 0.0, "hole_mass_mₑ": 1.4, "hole_masses_by_direction_mₑ": {"along c": 0.46, "normal to the bc plane": "over 50", "along b": "over 50"}, "hole_density_of_states_mass_mₑ": 8.3, "effective_density_of_valence_states_at_300_K_per_cm3": 5.9e+20, "valence_top_at": "zone-boundary point k = (1, 0, 0)", "distance_to_the_next_valence_band_eV": 0.54}, "ground_state": {"method": "r²SCAN", "program": "dft", "energy_above_hull_meV_per_atom": 0, "magnetic_order": "none"}, "notes_on_the_results": {"notes": ["Holes, whose edge lies at the zone-boundary point k = (1, 0, 0): 0.46 mₑ along c, 180 normal to the bc plane and 960 along b, with a harmonic mean of 1.36. Their density-of-states mass, with all bands and valleys, is 8.25 mₑ. At the edge's own wavevector, the next band lies 0.63 eV lower. Among the states within 0.1 eV of the edge, that vertical distance falls to about 0.54 eV.", "HSE06 puts the conduction bottom at zone-boundary point k = (0, 0, 0.5), so the electrons' masses may differ from these."]}, "run_times": {"this_property": ["r²SCAN single point with band energies, 6 runs (14 atoms, 30 k-points): from 6 s (bands at 57 k-points) to 30 s (bands at 320 k-points) on 16 vCPUs, summing to 1.8 min.", "r²SCAN single point with band energies (14 atoms, 30 k-points, bands at 2 k-points): 17 s on 4 vCPUs (Intel Xeon).", "BoltzTraP2, band interpolation and Boltzmann transport (14 atoms, 5 bands, 770 irreducible k-points): 39 s on 4 vCPUs (Intel Xeon).", "Together these used 33 vCPU-minutes."]}}